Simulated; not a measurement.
{"formula": "Ti2Cu4Zn3", "space_group": "P-3m1", "property": "electric field gradients and quadrupole couplings", "method": {"name": "r²SCAN", "program": "dft", "known_error": "In our tests on 74 crystals, 83 quadrupole couplings of various elements lay typically 10% from the measured ones, and within 25% four times in five, though small ones can be far off."}, "notes": ["The gradients are for atoms at rest. Vzz is the tensor's principal value of largest size. A coupling is the size of eQVzz/h, for the isotope's tabulated quadrupole moment Q (Stone, IAEA, INDC(NDS)-0833, 2021). A site's number counts its element's sites in the structure's order."], "caution": "Some of these results are doubtful; see the notes after them.", "structure": {"cell": {"a": 4.194, "c": 7.82}, "sites": [["Ti", "2d", "1/3", "2/3", 0.2166], ["Cu", "2c", 0, 0, 0.3443], ["Cu", "2d", "1/3", "2/3", 0.8942], ["Zn", "1a", 0, 0, 0], ["Zn", "2d", "1/3", "2/3", 0.5718]], "relaxed_in": "r²SCAN", "starting_structure": "a calculated one from the Alexandria database"}, "values": {"sites": {"Ti": {"Vzz_1e21_V_per_m2": 0.48, "asymmetry": 0.0, "isotope": "49Ti", "quadrupole_coupling_size_MHz": 2.85, "highest_NQR_line_MHz": 0.611}, "Cu1": {"Vzz_1e21_V_per_m2": -0.23, "asymmetry": 0.0, "Vzz_axis": "along c (along its bonds to Cu and Zn)", "isotope": "63Cu", "quadrupole_coupling_size_MHz": 1.24, "highest_NQR_line_MHz": 0.62}, "Cu2": {"Vzz_1e21_V_per_m2": 0.45, "asymmetry": 0.0, "Vzz_axis": "along c (along its bonds to Ti and Zn)", "isotope": "63Cu", "quadrupole_coupling_size_MHz": 2.39, "highest_NQR_line_MHz": 1.2}, "Zn1": {"Vzz_1e21_V_per_m2": 2.9, "asymmetry": 0.0, "isotope": "67Zn", "quadrupole_coupling_size_MHz": 8.55, "highest_NQR_line_MHz": 2.56}, "Zn2": {"Vzz_1e21_V_per_m2": -0.79, "asymmetry": 0.0, "isotope": "67Zn", "quadrupole_coupling_size_MHz": 2.33, "highest_NQR_line_MHz": 0.7}}}, "ground_state": {"method": "r²SCAN", "program": "dft", "energy_above_hull_meV_per_atom": 48, "magnetic_order": "none"}, "notes_on_the_results": {"notes": ["By Löwdin's projections, Cu1's d orbitals hold 9.74 electrons, and dxy + dx²−y² − (dxz + dyz)/2 − dz² is −0.02, with z along the axis of Vzz; Cu2's d orbitals hold 9.69 electrons, and dxy + dx²−y² − (dxz + dyz)/2 − dz² is +0.01, with z along the axis of Vzz. These counts move charge from anions to cations, so they compare only between sites with like neighbours, and to about 0.03 electron. A positive imbalance makes Vzz more positive, but uneven p orbitals, which aren't counted, often outweigh it.", "At Ti, Zn1 and Zn2, a coarser mesh of k-points may change the gradient by up to a quarter, or by 0.04 × 10²¹ V/m² where it is small."]}, "run_times": {"this_property": ["r²SCAN single point with electric field gradients, 2 runs (9 atoms): 16 s (1,800 k-points) and 26 s (4,400 k-points) on 16 vCPUs (AMD EPYC).", "r²SCAN single point (9 atoms, 972 k-points): 39 s on 4 vCPUs (AMD EPYC).", "Together these used 14 vCPU-minutes."]}}